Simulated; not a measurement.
{"formula": "Sr2BiFeO6", "space_group": "Fm-3m", "property": "relaxed structure and formation energy", "method": {"name": "r²SCAN+U (U = 2.5 eV on Fe)", "program": "dft", "known_error": "On oxides and halides with a U in our tests, it missed measured formation enthalpies by 0.03 eV per atom and volumes by 1% on average. Its competing phases and elements may have used any of our builds. Put on one zero, their energies agreed within 0.13 meV per atom in nine of ten, but about one magnetic run in fifty ended in another state."}, "notes": ["A learned potential took the relaxation's first steps, and DFT finished it. No distortion of lower symmetry was looked for, except any that an order of spins or orbitals brings, so the crystal may be unstable against one.", "The values with spin–orbit coupling rest on a further run, with no atom moved and the spins started along c. All the others leave it out. In our tests on four compounds of Pb, formation energies lay 0.12 eV per atom below measured enthalpies on average without the coupling, and 0.03 below with it.", "The hull is built from a list of measured and predicted phases of these elements, in the same method. Most of those were relaxed by a learned potential and then loosely by DFT, which in a few left the potential's cell as it was.", "The energies of the metals with a U, and of O₂, F₂ and Cl₂, each have a shift that is fitted to measured formation enthalpies.", "The formation energy is relative to fcc Sr (ferromagnetic in r²SCAN, unlike the real metal; the moments lower that metal by about 8 meV per Sr atom), rhombohedral Bi, Fe's fitted energy and O₂'s fitted energy.", "The relaxed crystal is itself among the listed phases, one from the Materials Project.", "Its gap is called direct or indirect in the zone of the magnetic cell, which is twice as large as the crystal's primitive cell and folds its bands.", "In our tests on oxides, the gap in r²SCAN with a U missed measured ones by 0.5 eV on average, and was about as often too wide as too narrow.", "r²SCAN+U can choose the wrong magnetic order, or give one to a crystal that really has none."], "caution": "Some of these results are doubtful; see the notes after them.", "values": {"formation_energy_eV_per_atom": -2.154, "energy_above_hull_meV_per_atom": 32, "band_gap_eV": 0.74, "gap_is_direct": true, "least_direct_gap_eV": 0.74, "density_g_per_cm3": 6.68, "volume_Å3_per_atom": 13.34, "magnetic_order": "antiferromagnetic", "kind_of_order_is_decided_in_this_method": true, "net_moment_μB_per_formula_unit": 0.0, "formation_energy_with_spin_orbit_eV_per_atom": -2.107, "band_gap_with_spin_orbit_eV": 0.76, "dimensions_of_bonding": 3, "is_polar": false, "nearest_neighbours_Å": {"Fe–O": 1.98, "Bi–O": 2.07, "Sr–O": 2.87}, "neighbours": {"Sr": "12 O at 2.87 Å [SrO₁₂ cuboctahedron]", "Bi": "6 O at 2.07 Å [BiO₆ octahedron]", "Fe": "6 O at 1.98 Å [FeO₆ octahedron]", "O": "1 Fe at 1.98 Å, 1 Bi at 2.07 Å (Fe–O–Bi 180°) and 4 Sr at 2.87 Å"}, "shortest_distances_of_other_pairs_Å": {"Sr–Bi": 3.51, "Sr–Fe": 3.51}, "lowest_mixture_of_other_formulas": [{"formula": "Sr2Bi2O7", "space_group": "Imma", "share_of_atoms": 0.55, "formation_energy_eV_per_atom": -1.969, "structure_is_by_analogy": true}, {"formula": "Sr2Fe2O5", "space_group": "Ima2", "share_of_atoms": 0.45, "formation_energy_eV_per_atom": -2.415}], "energy_above_that_mixture_meV_per_atom": 16}, "structure": {"cell": {"a": 8.11}, "sites": [["Sr", "8c", 0.25, 0.25, 0.25], ["Bi", "4a", 0, 0, 0], ["Fe", "4b", 0.5, 0.5, 0.5], ["O", "24e", 0.2556, 0, 0]], "relaxed_in": "r²SCAN+U (U = 2.5 eV on Fe)", "before_relaxation": {"source": "a calculated one from the Materials Project", "space_group": "Fm-3m", "cell": {"a": 8.217}, "sites": [["Sr", "8c", 0.25, 0.25, 0.25], ["Bi", "4a", 0, 0, 0], ["Fe", "4b", 0.5, 0.5, 0.5], ["O", "24e", 0.2557, 0, 0]]}}, "notes_on_the_results": {"notes": ["Through its 12 O, Sr shares faces with 6 Sr, 4 Bi and 4 Fe, and corners with 12 Sr. Through its 6 O, Bi shares faces with 8 Sr, and corners with 6 Fe. Through its 6 O, Fe shares faces with 8 Sr, and corners with 6 Bi.", "The crystal lies 32 meV per atom above another structure of this formula, one from Alexandria in space group P2_1/c. That structure has a formation energy of −2.186 eV per atom and 13.3 Å³ per atom, and is listed with 20 atoms in its primitive cell. On its own mesh of k-points, that structure's gap is 1.1 eV in r²SCAN+U (a full calculation may find another magnetic order, and a gap that differs by about 1 eV).", "In its magnetic order, a distortion strains the crystal by up to 0.2%, which is averaged out in the structure that is given.", "Occupations of the d shells' natural orbitals, out of 1 for each spin, with U = 2.5 eV on Fe: Fe, majority 1.00 × 3, 0.97 × 2 and minority 0.26, 0.25, 0.11 × 3.", "Spin–orbit coupling changes the gap by at most a third, and on average narrows the direct gaps by under a third of the least one, so the bands are taken not to be inverted by it."]}, "run_times": {"relaxation_and_ground_state": ["The learned potential PET-OMat, first guess at the structure, which DFT may not use (10 atoms): 10 s on 4 vCPUs (AMD EPYC).", "r²SCAN+U single point, 13 runs: from 5 s (10 atoms, 5×5×5 k-mesh, light settings) to 16 s (20 atoms, 54 k-points, spin-polarised, light settings) on 4 vCPUs (AMD EPYC), summing to 2.3 min.", "r²SCAN+U single point, 2 runs (20 atoms, 150 k-points, spin-polarised): 12 s each on 16 vCPUs (AMD EPYC).", "r²SCAN+U search for the lowest filling of the orbitals (10 atoms, 16 k-points, spin-polarised, light settings): 5 s on 4 vCPUs (AMD EPYC).", "r²SCAN+U relaxation (10 atoms, 5×5×5 k-mesh, spin-polarised, 5 steps): 12 s on 4 vCPUs (AMD EPYC).", "r²SCAN+U relaxation, 2 runs (20 atoms, 64 k-points, spin-polarised, 5 steps): 13 to 15 s each on 16 vCPUs (AMD EPYC).", "r²SCAN+U single point with band energies, 3 runs (20 atoms, spin-polarised): from 9 s (75 k-points, bands at 10 k-points) to 19 s (150 k-points, bands at 78 k-points) on 16 vCPUs (AMD EPYC), summing to 39 s.", "r²SCAN+U+SOC single point with band energies, 2 runs (20 atoms, 75 k-points): 22 s (bands at 10 k-points) and 25 s (with a search for the band edges over many further k-points) on 16 vCPUs (AMD EPYC).", "Together these used 48 vCPU-minutes."]}}